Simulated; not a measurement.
{"fragment": "C2H6", "formula": "C2H6", "face": "Mo(110)", "about": "Part of a network of reactions for the thermal atomic layer deposition of Mo on itself. The slab was cut from the crystal at rev-vdW-DF2's lattice (a = 3.149 Å), and is 6.7 Å thick, with its lowest 50% of atoms held. In rev-vdW-DF2's tests of this slab with Cl, CO and an adatom, a finer k-mesh than the energies' moved an energy of adsorption by up to 0.03 eV (1.5%), a wider cell (where the site was the same) by 0.02 eV (0.8%), and more held layers by 0.02 eV (0.9%), where the percentages are of those energies' mean size. ", "method": "Plane-wave PAW DFT. rev-vdW-DF2 made the structures and vibrations, from starts that learned potentials proposed, and r²SCAN+rVV10, optB88-vdW and RPBE are single points on those structures. optB88-vdW is close kin to rev-vdW-DF2, so their agreement shows little, and RPBE has no dispersion, so it binds large fragments too weakly. A star marks what is adsorbed. Each fragment is alone in its cell on a clean face, where a film that grows is crowded and rough. Energies are electronic, with no zero-point energy unless they say so. The slab is Mo64, with its lowest 32 atoms held, in a cell of 1.12 nm² by 25 Å, with a dipole correction. Its k-mesh is 2×2 shifted for structures and 3×3 for energies, which are extrapolated from a Gaussian smearing of 0.2 eV. Each energy had a search for lower electronic states. rev-vdW-DF2's also tested for a magnet, and the other methods have spin only where it found one. Free molecules and solids were relaxed in rev-vdW-DF2 too, in cells and meshes of their own, and each method has one cutoff for them and the slab. Atoms count as bonded within 1.22 times the sum of their covalent radii plus 0.1 Å, and hollows of different stacking aren't told apart. Wavenumbers are with the slab held still, so by the reduced mass the stretch of a bond to one of its atoms is too low, by up to about half where that atom is much the lighter.", "search": "The learned potential PET-MAD relaxed 40 starts, which were made by docking it at random sites. It then tried 16 changes to the lowest. Another learned potential relaxed 96 more starts. DFT relaxed 5 of the proposed structures.", "known_errors": ["Against 9 binding energies of H, O and small molecules on Ru, Rh and Ir, derived from measurements, the mean absolute error was 0.33 eV (29% of the mean size) in rev-vdW-DF2, 0.49 (43%) in r²SCAN+rVV10, 0.33 (29%) in optB88-vdW and 0.29 (25%) in RPBE. In rev-vdW-DF2, all of them were too strong. RPBE's error is mostly that of NH₃ and two alkanes, which it binds too weakly or not at all. In rev-vdW-DF2, 7 differences between them of over 0.2 eV (0.61 on average) were 25% off, and 100% had the right sign. So rev-vdW-DF2 missed our pass mark (0.2 eV and 25%, with differences under 50% off and 85% right in sign). Trends between faces are barely tested. No measured case had a halogen, a precursor or a large ligand, or was on Mo or a compound.", "A random 75 early fragments were searched again, about three times as hard and from another seed. In rev-vdW-DF2 that found a state over 0.1 eV lower (3% of a mean formation energy) in 6 of them, by at most 0.8 eV. The larger ones among them had had about 50 to 65 starts on PET-MAD, where later ones have 112."], "adsorption_energy_eV": {"reaction": "C2H6(g) → C2H6*", "rev-vdW-DF2": -0.25, "r²SCAN+rVV10": -0.32, "optB88-vdW": -0.3, "RPBE": 0.21, "range": "0.53 eV, 196% of their mean size (0.07 eV without RPBE)", "signs": "differ, but only by RPBE's"}, "formation_energy_eV": {"reaction": "2 CH4(g) → C2H6* + H2(g)", "rev-vdW-DF2": 0.46, "r²SCAN+rVV10": 0.48, "optB88-vdW": 0.41, "RPBE": 1.04, "range": "0.63 eV, 105% of their mean size (0.07 eV without RPBE)", "signs": "agree"}, "desorption": {"about": "Whole, by detailed balance with an ideal gas, assuming that every collision sticks with no barrier, on 15 sites a nm². It may react sooner. The adsorbate's atoms vibrate harmonically on a rigid slab, with imaginary modes and those under 50 cm⁻¹ raised to that, which understates the entropy of what is loosely bound.", "°C": [200, 300, 400], "rev-vdW-DF2_zero_point_change_on_adsorbing_eV": -0.01, "free_energy_of_adsorption_at_10_Pa_eV": {"rev-vdW-DF2": [0.7, 0.89, 1.08], "r²SCAN+rVV10": [0.63, 0.83, 1.01], "optB88-vdW": [0.66, 0.85, 1.03]}, "log10_rate_constant_per_s": {"rev-vdW-DF2": [11.6, 12.0, 12.2], "r²SCAN+rVV10": [10.9, 11.4, 11.7], "optB88-vdW": [11.2, 11.6, 11.8], "range": [0.7, 0.6, 0.5]}, "unbound_at_this_structure_or_too_weakly_bound_for_a_rate_in": ["RPBE"]}, "in_rev-vdW-DF2": {"bonded": "no bond to the slab", "bonds_to_the_slab_Å": "none, and the nearest contact is 2.48 Å", "own_bonds_Å": {"C1–H2": 1.11, "C1–H3": 1.1, "C1–H4": 1.1, "C1–C5": 1.52, "C5–H6": 1.1, "C5–H7": 1.11, "C5–H8": 1.1}, "bader_charge_e": -0.05, "bader_charges_e": {"C1": 0.03, "H2": -0.05, "H3": -0.0, "H4": 0.01, "C5": 0.03, "H6": 0.01, "H7": -0.06, "H8": -0.0}, "work_function_eV": {"clean": 4.84, "with_it": 4.48}, "largest_move_of_a_slab_atom_Å": 0.02, "wavenumbers_cm-1": "24 44 60 74 90 151 320 767 790 989 1138 1169 1335 1348 1403 1407 1434 1437 2774 2799 2959 2965 3002 3014", "structure_Å": "C1 0.00 0.00 3.41; H2 -0.58 0.38 2.54; H3 0.97 0.51 3.41; H4 -0.56 0.32 4.30; C5 0.15 -1.51 3.36; H6 0.69 -1.90 4.24; H7 0.76 -1.83 2.48; H8 -0.82 -2.03 3.30"}, "run_times": ["a search for a fragment's poses with the learned potential PET-MAD (72 atoms): 73 s on 16 vCPUs (AMD EPYC).", "relaxations with a learned potential, and not DFT (72 atoms): 10 s on one shared H100.", "rev-vdW-DF2 relaxation of a slab, 6 runs (64 to 72 atoms): 29 to 286 s each on 16 vCPUs (AMD EPYC).", "rev-vdW-DF2 single point on a slab, with a search for lower electronic states, 3 runs (64 to 72 atoms): 20 to 303 s each on 16 vCPUs (AMD EPYC).", "r²SCAN+rVV10 single point on a slab, with a search for lower electronic states, 2 runs (64 to 72 atoms): 137 to 166 s each on 16 vCPUs (AMD EPYC).", "optB88-vdW single point on a slab, with a search for lower electronic states, 2 runs (64 to 72 atoms): 41 to 51 s each on 16 vCPUs (AMD EPYC).", "RPBE single point on a slab, with a search for lower electronic states, 2 runs (64 to 72 atoms): 34 to 45 s each on 16 vCPUs (AMD EPYC).", "rev-vdW-DF2 force constants of an adsorbate by finite differences in the DFT code, 2 runs (72 atoms): 347 to 455 s each on 16 vCPUs (AMD EPYC)."]}